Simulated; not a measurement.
{"formula": "Li6CdPb", "space_group": "R-3m", "property": "plasma frequency and Fermi velocity", "method": {"name": "r²SCAN", "program": "The DFT code and BoltzTraP2 26.3.1", "known_error": "In our tests on 28 metals, its plasma frequencies missed the measured ones by 13% in the median and were mostly too high, most of all in the magnets Fe and FeSn, at 1.7 and 2.6 times the measured."}, "notes": ["BoltzTraP2 interpolated the bands from 396 irreducible k-points. The sums over the Fermi surface are at 300 K, without spin–orbit coupling. The plasma frequency is Drude's, unscreened. All electrons are taken to have one mean free path λ, which isn't calculated. Correlations that make electrons heavier are left out."], "structure": {"cell": {"a": 4.716, "c": 22.98}, "sites": [["Li", "6c", 0, 0, 0.1261], ["Li", "6c", 0, 0, 0.2452], ["Li", "6c", 0, 0, 0.375], ["Cd", "3a", 0, 0, 0], ["Pb", "3b", 0, 0, 0.5]], "relaxed_in": "r²SCAN", "starting_structure": "a calculated one from the Alexandria database"}, "values": {"plasma_frequency_eV": 5.06, "rms_fermi_velocity_1e5_m_per_s": 7.38, "resistivity_times_mean_free_path_1e-16_ohm_m2": 15.2, "lowest_plasma_frequency_eV": 4.42, "highest_plasma_frequency_eV": 5.35, "resistivity_times_mean_free_path_along_best_axis_1e-16_ohm_m2": 14.0, "resistivity_times_mean_free_path_along_worst_axis_1e-16_ohm_m2": 18.3}, "ground_state": {"method": "r²SCAN", "program": "dft", "energy_above_hull_meV_per_atom": 19, "magnetic_order": "none"}, "notes_on_the_results": {"notes": ["The plasma frequency is 5.35 eV in the ab plane and 4.42 along c, with a root mean square of 5.06. On their own k-mesh, these sums have 0.33 states per eV and atom at the Fermi level.", "The resistivity times λ is 14.0 × 10⁻¹⁶ Ω m² in the ab plane and 18.3 along c, with a harmonic mean of 15.2."]}, "run_times": {"this_property": ["r²SCAN single point with band energies, 2 runs (8 atoms, 338 k-points): 17 s (bands at 58 k-points) and 24 s (bands at 144 k-points) on 4 vCPUs (Intel Xeon).", "r²SCAN single point with band energies, 3 runs (8 atoms, 338 k-points): from 8 s (bands at 396 k-points) to 12 s (bands at 320 k-points) on 16 vCPUs (Intel Xeon), summing to 31 s.", "BoltzTraP2, band interpolation and Boltzmann transport, 3 runs (8 atoms, 5 bands): from 10 s (144 irreducible k-points) to 12 s (396 irreducible k-points) on 4 vCPUs (AMD EPYC), summing to 33 s.", "Together these used 13 vCPU-minutes."]}}